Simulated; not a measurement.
{"formula": "BaTiS3", "space_group": "Pnma", "property": "effective masses", "method": {"name": "r²SCAN without spin–orbit coupling or phonons, as the bare bands' conductivity masses, averaged over each edge's carriers at 300 K", "program": "The DFT code and BoltzTraP2 26.3.1"}, "notes": ["A carrier's mass is the harmonic mean over directions.", "The distance to the next band is the least at one k-point, among the states within 0.1 eV of the edge.", "Coordinates of k are in the reciprocal axes of the conventional cell."], "caution": "Some of these results are doubtful; see the notes after them.", "values": {"electron_mass_mₑ": 0.32, "electron_masses_by_direction_mₑ": {"along b": 0.25, "along c": 0.36, "along a": 0.37}, "electron_density_of_states_mass_mₑ": 0.57, "effective_density_of_conduction_states_at_300_K_per_cm3": 1.1e+19, "conduction_bottom_at": "Γ", "distance_to_the_next_conduction_band_eV": 0.0, "hole_mass_mₑ": 1.1, "hole_masses_by_direction_mₑ": {"along a": 0.93, "along c": 0.98, "along b": 1.8}, "hole_density_of_states_mass_mₑ": 3.1, "effective_density_of_valence_states_at_300_K_per_cm3": 1.4e+20, "valence_top_at": "near k = (0, 0.37, 0)", "distance_to_the_next_valence_band_eV": 0.0}, "structure": {"cell": {"a": 6.794, "b": 9.611, "c": 6.859}, "sites": [["Ba", "4c", 0.0149, 0.25, 0.4982], ["Ti", "4a", 0, 0, 0], ["S", "4c", 0.001, 0.25, 0.9577], ["S", "8d", 0.2339, 0.522, 0.7349]], "relaxed_in": "r²SCAN", "starting_structure": "a calculated one from the Alexandria database"}, "ground_state": {"method": "r²SCAN", "program": "dft", "energy_above_hull_meV_per_atom": 54, "magnetic_order": "none"}, "notes_on_the_results": {"notes": ["The gap of these bands, 0.24 eV, is well under HSE06's with spin–orbit coupling, 0.70, so a light band's mass is probably too light.", "The remaining notes are on the crystal's structure and ground state.", "The crystal lies 54 meV per atom above another structure of this formula, one from Alexandria in space group Cc.", "Another structure of this formula, one from the Materials Project in space group P6_3/mmc, lies 40 meV per atom below the crystal.", "In r²SCAN, a gap as narrow as this crystal's is often half the real one, or less."], "on_the_method": {"known_error": "These bands' gap is far from HSE06's, which our tests don't cover, and a light band's mass can then be off by a factor of two or more."}}, "run_times": {"this_property": ["r²SCAN single point with band energies, 6 runs (20 atoms, 72 k-points): from 15 s (bands at 32 k-points) to 56 s (bands at 320 k-points) on 16 vCPUs (Intel Xeon), summing to 4.0 min.", "r²SCAN single point with band energies (20 atoms, 72 k-points, bands at 1 k-point): 24 s on 4 vCPUs (Intel Xeon).", "BoltzTraP2, band interpolation and Boltzmann transport (20 atoms, 11 bands, 672 irreducible k-points): 11 s on 4 vCPUs (Intel Xeon).", "Together these used 66 vCPU-minutes."]}}